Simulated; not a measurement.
{"formula": "Sr10Pd", "space_group": "C2/m", "property": "relaxed structure and formation energy", "method": {"name": "r²SCAN", "program": "dft", "known_error": "On alloys and other crystals with few anions or none in our tests, it missed measured formation enthalpies by 0.05 eV per atom and volumes by 1.5% on average. Its competing phases and elements may have used any of our builds. Put on one zero, their energies agreed within 0.13 meV per atom in nine of ten, but about one magnetic run in fifty ended in another state."}, "notes": ["A learned potential took the relaxation's first steps, and DFT finished it. No distortion of lower symmetry was looked for, except any that an order of spins or orbitals brings, so the crystal may be unstable against one.", "The hull is built from a list of measured and predicted phases of these elements, in the same method. Most of those were relaxed by a learned potential and then loosely by DFT, which in a few left the potential's cell as it was.", "In our tests the cohesive energies of 22 transition metals missed by 0.4 eV per atom on average, and a compound carries its elements' errors in proportion.", "The states at the Fermi level are averaged over about 0.1 eV.", "A label such as Sr1 counts that element's sites, in the structure's order.", "Our list of phases has no other structure of this formula, so none was compared.", "r²SCAN can give a metal moments that are too large, or that the real one lacks, and can choose the wrong order."], "caution": "Some of these results are doubtful; see the notes after them.", "values": {"formation_energy_eV_per_atom": -0.151, "energy_above_hull_meV_per_atom": 0, "cohesive_energy_eV_per_atom": 2.16, "band_gap_eV": 0.0, "states_at_fermi_level_per_eV_per_atom": 0.58, "unenhanced_sommerfeld_coefficient_mJ_per_K2_per_mol_of_atoms": 1.37, "density_g_per_cm3": 2.83, "volume_Å3_per_atom": 52.35, "magnetic_order": "ferromagnetic", "kind_of_order_is_decided_in_this_method": true, "net_moment_μB_per_formula_unit": 0.4, "dimensions_of_bonding": 3, "is_polar": false, "nearest_neighbours_Å": {"Sr–Pd": 3.01, "Sr–Sr": 4.26}, "neighbours": {"Sr1": "1 Pd at 3.01 Å and 12 Sr at 4.26 to 4.39 Å", "Sr2": "1 Pd at 3.02 Å and 12 Sr at 4.26 to 4.39 Å", "Sr3": "12 Sr at 4.32 to 4.36 Å [cuboctahedron]", "Pd": "6 Sr (2 at 3.01 and 4 at 3.02 Å) [octahedron]"}, "lowest_mixture_of_other_formulas": [{"formula": "Sr6Pd", "space_group": "Pnma", "share_of_atoms": 0.636, "formation_energy_eV_per_atom": -0.217, "structure_is_from": "Alexandria"}, {"formula": "Sr", "share_of_atoms": 0.364}], "energy_above_that_mixture_meV_per_atom": -13}, "structure": {"cell": {"a": 7.527, "b": 21.596, "c": 7.529, "beta": 109.79}, "sites": [["Sr", "4i", 0.2444, 0, 0.7559], ["Sr", "8j", 0.2471, 0.0989, 0.2473], ["Sr", "8j", 0.2488, 0.2995, 0.2503], ["Pd", "2a", 0, 0, 0]], "relaxed_in": "r²SCAN", "before_relaxation": {"source": "a guess, made by putting other elements into another crystal's structure, and relaxing or resizing it with learned potentials", "space_group": "C2/m", "cell": {"a": 7.509, "b": 21.725, "c": 7.502, "beta": 109.35}, "sites": [["Sr", "4i", 0.2467, 0, 0.7553], ["Sr", "8j", 0.2448, 0.0991, 0.2469], ["Sr", "8j", 0.2469, 0.2994, 0.2503], ["Pd", "2a", 0, 0, 0]]}}, "notes_on_the_results": {"notes": ["The formation energy is relative to fcc Sr (ferromagnetic in r²SCAN, unlike the real metal; the moments lower that metal by about 8 meV per Sr atom) and fcc Pd (ferromagnetic in r²SCAN, unlike the real metal; the moments lower that metal by about 10 meV per Pd atom).", "The relaxed crystal is itself among the listed phases, one built by analogy with a form of Ba₂Sr₈Pd.", "A distortion to a lower symmetry shifts atoms by up to 0.02 Å, which is averaged out in the structure that is given."]}, "run_times": {"relaxation_and_ground_state": ["The learned potential PET-MAD, first guess at the structure, which DFT may not use (11 atoms): 15 s on 4 vCPUs (AMD EPYC).", "r²SCAN single point, 2 runs (11 atoms): 16 s (60 k-points, light settings) and 92 s (20 k-points, spin-polarised) on 4 vCPUs.", "r²SCAN single point, 8 runs (spin-polarised, light settings): from 29 s (11 atoms, 90 k-points) to 2.4 min (22 atoms, 30 k-points) on 16 vCPUs (AMD EPYC), summing to 8.9 min.", "r²SCAN relaxation, 6 runs (11 atoms): from 15 s (75 k-points, 5 steps) to 4.4 min (192 k-points, spin-polarised, 4 steps) on 16 vCPUs (AMD EPYC), summing to 8.7 min.", "r²SCAN single point with band energies (11 atoms, 192 k-points, bands at 150 k-points, spin-polarised): 4.8 min on 16 vCPUs (AMD EPYC).", "Together these used 6.1 vCPU-hours."]}}